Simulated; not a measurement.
{"formula": "CaYNi8C2", "space_group": "P6/mmm", "property": "electric field gradients and quadrupole couplings", "method": {"name": "r²SCAN", "program": "our DFT code", "known_error": "In our tests on 74 crystals, 83 quadrupole couplings of various elements lay typically 10% from the measured ones, and within 25% four times in five, though small ones can be far off."}, "notes": ["The gradients are for atoms at rest. Vzz is the tensor's principal value of largest size. A coupling is the size of eQVzz/h, for the isotope's tabulated quadrupole moment Q (Stone, IAEA, INDC(NDS)-0833, 2021). A site's number counts its element's sites in the structure's order."], "caution": "Some of these results are doubtful; see the notes after them.", "values": {"sites": {"Ca": {"Vzz_1e21_V_per_m2": 2.52, "asymmetry": 0.0, "Vzz_axis": "along c", "isotope": "43Ca", "quadrupole_coupling_size_MHz": 2.49, "highest_NQR_line_MHz": 0.533}, "Y": {"Vzz_1e21_V_per_m2": 8.2, "asymmetry": 0.0}, "Ni1": {"Vzz_1e21_V_per_m2": -0.69, "asymmetry": 0.0, "isotope": "61Ni", "quadrupole_coupling_size_MHz": 2.68, "highest_NQR_line_MHz": 1.34}, "Ni2": {"Vzz_1e21_V_per_m2": 1.19, "asymmetry": 0.1, "isotope": "61Ni", "quadrupole_coupling_size_MHz": 4.65, "highest_NQR_line_MHz": 2.33}, "C": {"Vzz_1e21_V_per_m2": -0.06, "asymmetry": 0.0}}}, "structure": {"cell": {"a": 4.98, "c": 6.663}, "sites": [["Ca", "1a", 0, 0, 0], ["Y", "1b", 0, 0, 0.5], ["Ni", "2d", "1/3", "2/3", 0.5], ["Ni", "6i", 0.5, 0, 0.1956], ["C", "2c", "1/3", "2/3", 0]], "relaxed_in": "r²SCAN", "starting_structure": "a calculated one, made by putting other elements into a structure from the Materials Project or the Crystallography Open Database and relaxing it with the learned potential PET-OMat"}, "ground_state": {"method": "r²SCAN", "program": "our DFT code", "energy_above_hull_meV_per_atom": 34, "magnetic_order": "none"}, "notes_on_the_results": {"notes": ["The gradient at Ni1 and Ni2 is less sure than the known error says. In our repeats of gradients over 0.3 × 10²¹ V/m² that passed our other checks, our DFT code's and VASP's sizes differed by over a quarter at 17 of 48 sites of Ni and 12 of 44 of Ir, against 4% of all others.", "At Y, Ni1, Ni2 and C, a coarser mesh of k-points may change the gradient by up to a quarter, or by 0.04 × 10²¹ V/m² where it is small."]}, "run_times": {"this_property": ["Our DFT code, r²SCAN single point with electric field gradients (12 atoms, 1,690 k-points): 19 s on 16 vCPUs (AMD EPYC).", "Our DFT code, r²SCAN single point with electric field gradients (12 atoms, 800 k-points): 24 s on 4 vCPUs (AMD EPYC).", "Together these used 6.7 vCPU-minutes."]}}